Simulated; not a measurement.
{"molecule": "ZrHCl2", "what": "The cross section and rate for the ionisation of dichlorohydridozirconium by electrons, with its polarisability, in the gas", "formula": "HCl2Zr", "about": "Each species is calculated as one molecule in vacuum, in its lowest form found. Molecules are chosen to fill series, and some have never been made.", "series": ["The ions of MHCl2, in the gas", "The ions of ZrCl2X, in the gas", "The ions of ZrHₙCl2, in the gas", "The ions of ZrH₃₋ₙClₙ, in the gas", "The ions of ZrHClₙ, in the gas"], "method": {"structure": "The lowest form found of the neutral, a doublet, from starts that the learned potential OrbMol-v2 proposed. It was relaxed in ωB97X-D3(BJ), in PySCF.", "cross_section": "The binary-encounter-Bethe (BEB) model of Kim and Rudd (Phys. Rev. A 50, 3954), a formula with no fitted constant, on the binding and kinetic energies of Hartree–Fock orbitals from PySCF 2.15.1. Those are in def2-TZVP. The level with the largest share (99%) of the orbital that ωB97X-D3(BJ)'s ion lacks is moved to ωB97M-V's vertical ionisation energy, as is any that lies above that, and the others keep Hartree–Fock's energies, which are often too deep. The rates depend strongly on those levels, so they're rougher than the peak. It's the total over all the ions that a collision gives, but leaves out excitation followed by autoionisation. Orbitals of like energies are listed together. Atoms beyond Ne have that basis uncontracted, and SBKJC core potentials, after Huo and Kim (Chem. Phys. Lett. 319, 576). Ionisation from those cores is left out.", "on_G₀W₀'s_levels": "The same sum, on ωB97X-D3(BJ)'s orbitals in that basis, with their binding energies from PySCF's G₀W₀ (density-fitted, by analytic continuation), and with no level moved. Each estimates a band of the photoelectron spectrum, without spin–orbit coupling, though beyond about 20 eV a real band often breaks up into satellites. Levels that DFT puts deeper than 40 eV only keep DFT's energies, and are marked so. A level's make-up is Löwdin's, in the free atoms' orbitals. Each spin has levels of its own, which only roughly stand for the ion's multiplets.", "dipole_and_polarisability": "ωB97M-V without its VV10 term, in PySCF, with all electrons in x2c-TZVPPall and diffuse functions. The polarisability is the electronic part alone, from the dipole in small static fields."}, "checks_against_measurements": ["On 1 measured peak cross section of a transition metal's compound, BEB on Hartree–Fock's levels is off by 0.30 Å² (2.0%), but that is too few to judge. BEB on G₀W₀'s levels is off by 9.7%.", "The rates, and the cross sections away from the peak, aren't checked.", "On 23 measured first photoelectron bands of transition metals' compounds (mostly closed shells), G₀W₀ is off by a mean of 0.25 eV (2.6%) and at most 0.7 eV, which passes the limit of 5% that was set beforehand. Their deeper levels aren't checked.", "On 16 measured polarisabilities (of hydrides, halides, three metallocenes and OsO4), ωB97M-V is off by a mean of 0.31 Å³ (3.6%), which passes the limit of 6% that was set beforehand, as do its trends. It had no case like this one, so this counts as unchecked."], "vertical_ionisation_energy_eV": {"ωB97M-V": 8.01, "PBE0-D3(BJ)": 8.0, "r²SCAN-D4": 7.97, "B2GP-PLYP-D3(BJ)": 8.0, "CCSD(T)": 8.02}, "Hartree–Fock_orbitals_[binding_eV,kinetic_eV,electrons]": [[9.3, 30.5, 1, "moved to the ionisation energy"], [11.8, 19.0, 2], [12.9, 22.6, 4], [13.2, 21.9, 4], [13.8, 26.2, 2], [14.5, 24.6, 2], [29.2, 16.1, 4], [41.8, 41.4, 2], [42.9, 40.2, 3], [43.5, 40.6, 1], [70.0, 27.7, 2]], "BEB_cross_section_Å²": {"10 eV": 0.234, "12 eV": 0.477, "15 eV": 1.85, "20 eV": 4.75, "30 eV": 8.14, "50 eV": 10.6, "70 eV": 11.0, "100 eV": 10.5, "200 eV": 8.11, "500 eV": 4.66, "1000 eV": 2.8}, "its_peak": {"eV": 68, "Å²": 11.0}, "BEB_rate_coefficient_for_Maxwellian_electrons_m³_per_s": {"kT = 2 eV": {"value": 3.7e-16, "with_the_methods'_highest_and_lowest_ionisation_energies": [3.7e-16, 3.7e-16]}, "kT = 3 eV": {"value": 2.7e-15, "with_the_methods'_highest_and_lowest_ionisation_energies": [2.7e-15, 2.7e-15]}, "kT = 5 eV": {"value": 1.7e-14, "with_the_methods'_highest_and_lowest_ionisation_energies": [1.7e-14, 1.7e-14]}, "kT = 10 eV": {"value": 8.3e-14, "with_the_methods'_highest_and_lowest_ionisation_energies": [8.3e-14, 8.3e-14]}}, "on_G₀W₀'s_levels": {"G₀W₀_levels_[binding_eV,kinetic_eV,electrons,make-up]": [[8.1, 30.8, 1, "71% Zr 4d, 24% Zr 5s"], [11.1, 19.4, 2, "58% H 1s"], [12.3, 23.0, 4, "97% Cl 3p"], [12.5, 22.2, 4, "82% Cl 3p"], [13.0, 26.5, 2, "84% Cl 3p"], [13.6, 24.8, 2, "82% Cl 3p"], [24.6, 16.1, 4, "90% Cl 3s"], [37.9, 40.7, 3, "98% Zr 4p"], [38.5, 40.6, 3, "98% Zr 4p"], [62.0, 27.9, 2, "98% Zr 4s", "DFT's"]], "BEB_cross_section_Å²": {"10 eV": 0.221, "12 eV": 0.565, "15 eV": 2.47, "20 eV": 5.6, "30 eV": 9.27, "50 eV": 11.8, "70 eV": 12.2, "100 eV": 11.6, "200 eV": 8.87, "500 eV": 5.06, "1000 eV": 3.03}, "its_peak": {"eV": 66, "Å²": 12.2}, "BEB_rate_coefficient_for_Maxwellian_electrons_m³_per_s": {"kT = 2 eV": 4.4e-16, "kT = 3 eV": 3.3e-15, "kT = 5 eV": 2e-14, "kT = 10 eV": 9.5e-14}, "agreement": "Its first level, at 8.08 eV, is 1% above ωB97M-V's vertical ionisation energy. Its peak is 11% above that on Hartree–Fock's levels, and its rate at kT = 3 eV is 21% above theirs."}, "in_ωB97M-V": {"dipole_moment_D": 0.19, "mean_polarisability_Å³": 11.5}, "atoms_in_ωB97X-D3(BJ)_Å": "Zr 0.000 0.000 0.000; H -0.400 0.776 -1.645; Cl -1.696 -0.020 1.604; Cl 2.154 -0.858 0.273", "run_times": ["ωB97X-D3(BJ) relaxations of a neutral species, with its vibrations, and its single points in four functionals and with spin–orbit coupling, and its ions at that structure, its Hartree–Fock orbitals and its dipole in small fields, in PySCF (4 atoms): 272 s on 4 vCPUs (AMD EPYC).", "ωB97X-D3(BJ) single points of a neutral and its cation, with the neutral's Hartree–Fock orbitals and G0W0 levels, in PySCF (4 atoms): 59 s on 4 vCPUs (Intel Xeon)."]}